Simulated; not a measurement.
{"formula": "Mg5MnAg6", "space_group": "Immm", "property": "magnetic ground state among collinear orders", "method": {"name": "r²SCAN", "program": "dft", "known_error": "On metals of V to Ni other than oxides and halides in our tests, it told rightly whether a magnet has a net moment or is an antiferromagnet in 82 of 96, made strong magnets' net moments 14% too large on average, and gave moments to 13 of 22 that have no magnetic order. Its competing phases and elements may have used any of our builds. Put on one zero, their energies agreed within 0.13 meV per atom in nine of ten, but about one magnetic run in fifty ended in another state."}, "notes": ["The moments are spins alone, and a site's is that within a sphere whose radius is about 0.4 of its atom's shortest bond.", "Plain r²SCAN's moments in the antiferromagnetic metals that we tested were about right where the measured ones are large, but 1 to 2 μB too high where those are about 2 μB or less. Plain r²SCAN also gives moments, small or large, to many metals that have no magnetic order."], "caution": "Some of these results are doubtful; see the notes after them.", "values": {"magnetic_order": "antiferromagnetic", "kind_of_order_is_decided_in_this_method": true, "net_moment_μB_per_formula_unit": 0.0, "site_moments_μB": {"Mn": [4.3, -4.3]}, "list_of_orders": [{"order": "the ground state's order (spins opposed in none of the Mn–Mn pairs at 4.66 Å, none at 6.54 Å and all at 8.07 Å)", "energy_meV_per_magnetic_atom": -18.0}, {"order": "spins opposed in none of the Mn–Mn pairs at 4.66 Å, all at 6.54 Å and half at 8.07 Å", "energy_meV_per_magnetic_atom": -1.5}, {"order": "parallel spins", "energy_meV_per_magnetic_atom": 0}, {"order": "spins opposed in all of the Mn–Mn pairs at 4.66 Å, none at 6.54 Å and half at 8.07 Å", "energy_meV_per_magnetic_atom": 1.9}]}, "structure": {"cell": {"a": 4.65, "b": 6.563, "c": 13.988}, "sites": [["Mg", "2a", 0, 0, 0], ["Mg", "4i", 0, 0, 0.3332], ["Mg", "4j", 0.5, 0, 0.1664], ["Mn", "2d", 0.5, 0, 0.5], ["Ag", "4h", 0, 0.2441, 0.5], ["Ag", "8l", 0, 0.2529, 0.1648]], "relaxed_in": "r²SCAN", "starting_structure": "a calculated one from the Alexandria database"}, "ground_state": {"method": "r²SCAN", "program": "dft", "energy_above_hull_meV_per_atom": 22}, "notes_on_the_results": {"notes": ["By their coarse meshes of k-points, the list's energies can be several meV off.", "Spins are parallel out to 8.04 Å, and opposed in all of the Mn–Mn pairs at 8.07 Å and in none at 9.30 Å. The spins form alternating (001) layers, 7.0 Å apart.", "This is the lowest state found from five collinear starts. The list's distances and energies, per Mn, are from rougher runs with fewer k-points, on the structure relaxed from parallel spins. With the two compared states relaxed and with the full k-points, this state lies 13.1 meV per Mn below parallel spins. The list leaves out further states, from +22 up."]}}